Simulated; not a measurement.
{"formula": "C12H12Cl2N2Pt", "space_group": "C2/c", "property": "effective masses", "method": {"name": "r²SCAN+rVV10 without spin–orbit coupling or phonons, as the bare bands' conductivity masses, averaged over each edge's carriers at 300 K", "program": "The DFT code and BoltzTraP2 26.3.1"}, "notes": ["A carrier's mass is the harmonic mean over directions.", "The distance to the next band is the least at one k-point, among the states within 0.1 eV of the edge.", "A density-of-states mass gives the effective density of states at 300 K, and can lie under the conductivity mass where a band isn't parabolic.", "Spin–orbit coupling on its heavy atoms can change the masses markedly.", "Coordinates of k are in the reciprocal axes of the conventional cell.", "The remaining notes are on the crystal's structure and ground state.", "In a crystal of molecules, the gap in r²SCAN+rVV10 was typically 35 to 45% narrower than by G₀W₀ in our tests.", "With spin–orbit coupling a gap in r²SCAN+rVV10 is usually too narrow, so it needn't be nearer the real one than the gap without."], "caution": "Some of these results are doubtful; see the notes after them.", "values": {"electron_mass_mₑ": 4.2, "electron_masses_by_direction_mₑ": {"at 5° from c": 1.8, "at 5° from the normal to the bc plane": 12, "along b": 14}, "electron_density_of_states_mass_mₑ": 6.3, "effective_density_of_conduction_states_at_300_K_per_cm3": 4e+20, "conduction_bottom_at": "near k = (0, 0.83, 0)", "distance_to_the_next_conduction_band_eV": 0.04, "hole_mass_mₑ": 18, "hole_masses_by_direction_mₑ": {"at 2° from the normal to the ab plane": 10, "at 2° from a": 22, "along b": 34}, "hole_density_of_states_mass_mₑ": 13, "effective_density_of_valence_states_at_300_K_per_cm3": 1.2e+21, "valence_top_at": "Γ", "distance_to_the_next_valence_band_eV": 0.0}, "structure": {"cell": {"a": 12.834, "b": 9.09, "c": 11.873, "beta": 120.31}, "sites": [["N", "8f", 0.0657, 0.0369, 0.377], ["H", "8f", 0.0402, 0.3325, 0.8525], ["H", "8f", 0.1576, 0.1588, 0.5444], ["H", "8f", 0.1607, 0.3105, 0.0908], ["H", "8f", 0.1576, 0.4863, 0.745], ["H", "8f", 0.2158, 0.0249, 0.7705], ["H", "8f", 0.2345, 0.3419, 0.7156], ["Pt", "4e", 0, 0.2049, 0.25], ["C", "8f", 0.0346, 0.0988, 0.8207], ["C", "8f", 0.0676, 0.2248, 0.8969], ["C", "8f", 0.1345, 0.0478, 0.5068], ["C", "8f", 0.1365, 0.2123, 0.0312], ["C", "8f", 0.1737, 0.0745, 0.0887], ["C", "8f", 0.2463, 0.445, 0.7677], ["Cl", "8f", 0.0775, 0.385, 0.4079]], "relaxed_in": "r²SCAN+rVV10", "starting_structure": "a measured one from the Crystallography Open Database"}, "ground_state": {"method": "r²SCAN+rVV10", "program": "dft", "energy_above_hull_meV_per_atom": 192, "magnetic_order": "none"}, "notes_on_the_results": {"notes": ["The valence band comes within 0.02 eV of its top at a point near k = (0, 0.83, 0) too.", "HSE06 puts the conduction bottom near k = (0, 0.75, 0), so the electrons' masses may differ from these."], "on_the_method": {"known_error": "We have no test on crystals of molecules or on bands as narrow as its electrons' and holes', whose masses depend strongly on the functional, and whose real carriers often hop as small polarons."}}, "run_times": {"this_property": ["r²SCAN+rVV10 single point with band energies, 6 runs (58 atoms, 18 k-points): from 5 s (bands at 1 k-point) to 68 s (bands at 320 k-points) on 16 vCPUs, summing to 3.4 min.", "BoltzTraP2, band interpolation and Boltzmann transport (58 atoms, 8 bands, 382 irreducible k-points): 4 s on 4 vCPUs (AMD EPYC).", "Together these used 54 vCPU-minutes."]}}